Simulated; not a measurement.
{"formula": "K2PbO2", "space_group": "P-1", "property": "surface energy and band edges", "of": {"face": "(0 1 -1)", "termination": "2 K, with K2PbO3 at 0.31 Å beneath it as cut"}, "method": {"name": "r²SCAN on a slab, with HSE06 for the band edges that are marked so", "program": "dft", "known_error": "In our tests on ten faces, ionisation energies were on average 0.4 eV off in HSE06 and 0.8 in r²SCAN, and up to 1.1 and 1.7 too low (MgO), and seven faces' affinities 0.3 and 0.4 eV off on average, and up to 0.9 and 1.2; the surface energy is untested."}, "notes": ["The cut breaks 7.5 K–O (2.73 to 2.84 Å) bonds per nm², for the two new faces together.", "The slab is bare and stoichiometric. A learned potential (PET-OMat) chose its cut and starting positions, from which r²SCAN relaxed it, with its middle held. A reconstruction may have been missed.", "The remaining notes are on the crystal's structure and ground state.", "The gap in r²SCAN is typically 20 to 30% too narrow, by our tests."], "values": {"surface_energy_J_per_m2": 0.16, "ionisation_energy_eV": 3.57, "electron_affinity_eV": 1.35, "ionisation_energy_hse06_eV": 3.91, "electron_affinity_hse06_eV": 1.18, "gap_at_face_eV": 2.22, "tensile_surface_stress_averaged_over_directions_N_per_m": 0.3, "outer_atoms_move_out_from_slab_middle_A": {"K": {"least": -0.05, "greatest": 0.08}}}, "structure": {"cell": {"a": 7.316, "b": 7.525, "c": 9.96, "alpha": 84.86, "beta": 70.05, "gamma": 61.23}, "sites": [["K", "2i", 0.0669, 0.452, 0.1681], ["K", "2i", 0.0793, 0.9269, 0.1736], ["K", "2i", 0.2342, 0.2736, 0.4949], ["K", "2i", 0.3956, 0.568, 0.8617], ["Pb", "2i", 0.2975, 0.7163, 0.475], ["Pb", "2i", 0.3992, 0.0598, 0.8668], ["O", "2i", 0.0568, 0.2176, 0.9857], ["O", "2i", 0.191, 0.5984, 0.3489], ["O", "2i", 0.3369, 0.4801, 0.6306], ["O", "2i", 0.4983, 0.7992, 0.0072]], "relaxed_in": "r²SCAN", "starting_structure": "a calculated one from the Materials Project", "slab": {"atoms": 60, "thickness_A": 16.8, "surface_cell": {"a": 7.32, "b": 10.96, "gamma": 88.5}}}, "ground_state": {"method": "r²SCAN", "program": "dft", "energy_above_hull_meV_per_atom": 0, "magnetic_order": "none"}, "notes_on_the_results": {"notes": ["The values leave out spin–orbit coupling, which takes the crystal's gap from 2.22 to 2.19 eV, and can move both band edges."]}, "run_times": {"this_property": ["The learned potential PET-OMat, first guess at the structure, which DFT may not use (20 atoms): 11 s on 4 vCPUs (AMD EPYC).", "The learned potential PET-OMat, screening and relaxations of candidate slabs, 3 runs (at most 128 atoms): from 87 s (1 face) to 8.7 min (17 faces) on 16 vCPUs (AMD EPYC), summing to 12 min.", "r²SCAN relaxation in a fixed cell, 6 runs (cell with vacuum): from 34 s (40 atoms, 6 k-points, 7 steps) to 45 s (60 atoms, 6 k-points, 6 steps) on 16 vCPUs (AMD EPYC), summing to 4.1 min.", "r²SCAN single point, 10 runs: from 9 s (20 atoms, 36 k-points) to 28 s (60 atoms, 6 k-points, cell with vacuum) on 16 vCPUs (AMD EPYC), summing to 3.0 min.", "r²SCAN single point, 2 runs (20 atoms): 18 s (3×3×3 k-mesh) and 19 s (30 k-points) on 4 vCPUs (AMD EPYC).", "r²SCAN single point with band energies, 3 runs (60 atoms, cell with vacuum): from 50 s (9 k-points, bands at 20 k-points) to 51 s (9 k-points, bands at 17 k-points) on 16 vCPUs (AMD EPYC), summing to 2.5 min.", "r²SCAN single point with band energies, 2 runs (20 atoms, bands at 1 k-point): 14 s (18 k-points) and 19 s (24 k-points) on 4 vCPUs (AMD EPYC).", "HSE06 single point with band energies (20 atoms, 24 k-points, bands at 1 k-point): 18 s on 32 vCPUs (AMD EPYC).", "HSE06 single point, 3 runs (40 atoms, 4 k-points, cell with vacuum): 48 to 57 s each on 16 vCPUs (AMD EPYC), summing to 2.6 min.", "Together these used 6.9 vCPU-hours.", "These runs were for 3 cuts of its faces together."]}}